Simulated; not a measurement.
{"formula": "CaZn(CO3)2", "space_group": "R-3", "property": "phonon spectrum", "method": {"name": "harmonic phonons by finite displacements in r²SCAN", "program": "The DFT code for the forces and phonopy 4.13 for the interpolation, with our own scripts for the force constants and sums", "known_error": "In our tests of r²SCAN on insulators without moments, the highest optical frequency at Γ, without any longitudinal shift, was typically 1.3% from the measured one (91 crystals) and the entropy at 298 K 1.2% (62), with nine in ten within about 6 and 4%, but one soft polar mode was 30% too low."}, "notes": ["The force constants are from frozen waves at 8 distinct wavevectors, on a superlattice that is at least 15 Å across.", "The LO–TO splitting is from Born charges and ε∞ found by perturbation theory with r²SCAN.", "The optical frequencies at Γ are without the shift of the longitudinal modes.", "The sums over the modes are given whether or not the crystal survives to each temperature, and leave out anharmonicity and thermal expansion.", "An instability between the calculated wavevectors could be missed, as could a weak one to a uniform strain.", "The Debye temperature is that of a Debye spectrum with the same mean frequency, and can lie far from the usual one, which rests on the sound waves.", "The dispersion's lines are in the reciprocal axes of the conventional cell, and run from Γ up to the wave that doubles the primitive cell. A point with * is interpolated, which is least sure for the lowest branches, and can make a real mode imaginary. At ζ = 0 the longitudinal modes have their shift for that direction.", "Wavevectors q are in the reciprocal axes of the conventional cell.", "The remaining notes are on the crystal's structure and ground state.", "The gap in r²SCAN is typically 20 to 30% too narrow, by our tests."], "structure": {"cell": {"a": 4.812, "c": 16.017}, "sites": [["Ca", "3a", 0, 0, 0], ["Zn", "3b", 0, 0, 0.5], ["C", "6c", 0, 0, 0.2423], ["O", "18f", 0.0275, 0.2799, 0.2436]], "relaxed_in": "r²SCAN", "starting_structure": "a calculated one from the Materials Project"}, "values": {"has_imaginary_modes": false, "highest_frequency_cm-1": 1568, "optical_frequencies_at_gamma_cm-1": [133, 140, 140, 167, 167, 189, 189, 226, 245, 293, 293, 299, 299, 323, 364, 716, 716, 722, 722, 854, 861, 1096, 1098, 1410, 1410, 1425, 1425], "highest_longitudinal_frequency_at_gamma_cm-1": 1568, "frequencies_at_zone_boundary_cm-1": {"q = (0, 1/2, 1)": [66, 115, 122, 133, 150, 169, 177, 190, 193, 198, 251, 268, 271, 305, 306, 334, 341, 348, 704, 706, 716, 722, 858, 860, 1093, 1095, 1415, 1443, 1467, 1537], "q = (1/2, 0, 1/2)": [86, 109, 130, 131, 160, 166, 171, 178, 207, 214, 233, 237, 289, 304, 309, 315, 338, 351, 704, 707, 718, 720, 858, 859, 1093, 1095, 1424, 1447, 1488, 1528], "q = (0, 0, 3/2)": [90, 90, 113, 113, 142, 163, 163, 186, 186, 197, 213, 215, 296, 296, 300, 300, 349, 410, 716, 716, 722, 722, 867, 867, 1096, 1098, 1406, 1406, 1430, 1430]}, "dispersion_cm-1": {"(ζ, 0, 0)": {"ζ = 0": [0, 0, 0, 133, 140, 156, 167, 167, 189, 215, 226, 245, 293, 293, 299, 323, 364, 375, 716, 716, 722, 724, 854, 861, 1096, 1098, 1410, 1425, 1425, 1568], "ζ = 3/4": [69, 87, 109, 137, 146, 165, 174, 186, 199, 205, 221, 242, 290, 300, 312, 321, 333, 369, 710, 714, 718, 720, 860, 861, 1094, 1096, 1415, 1437, 1455, 1492], "ζ = 3/2": [66, 115, 122, 133, 150, 169, 177, 190, 193, 198, 251, 268, 271, 305, 306, 334, 341, 348, 704, 706, 716, 722, 858, 860, 1093, 1095, 1415, 1443, 1467, 1537]}, "(ζ, ζ, 0)": {"ζ = 0": [0, 0, 0, 133, 140, 156, 167, 167, 189, 215, 226, 245, 293, 293, 299, 323, 364, 375, 716, 716, 722, 724, 854, 861, 1096, 1098, 1410, 1425, 1425, 1568], "ζ = 1/3*": [97, 124, 128, 139, 145, 163, 181, 194, 210, 219, 233, 246, 286, 292, 307, 325, 338, 345, 705, 711, 711, 715, 859, 859, 1093, 1094, 1435, 1445, 1481, 1531], "ζ = 1/2": [66, 115, 122, 133, 150, 169, 177, 190, 193, 198, 251, 268, 271, 305, 306, 334, 341, 348, 704, 706, 716, 722, 858, 860, 1093, 1095, 1415, 1443, 1467, 1537]}, "(0, 0, ζ)": {"ζ = 0": [0, 0, 0, 140, 140, 167, 167, 188, 189, 189, 226, 246, 293, 293, 299, 299, 364, 403, 716, 716, 722, 722, 861, 872, 1096, 1098, 1410, 1410, 1425, 1425], "ζ = 3/4*": [50, 50, 89, 133, 133, 161, 161, 189, 189, 196, 218, 234, 293, 293, 301, 301, 357, 406, 716, 716, 722, 722, 863, 871, 1097, 1097, 1408, 1408, 1428, 1428], "ζ = 3/2": [90, 90, 113, 113, 142, 163, 163, 186, 186, 197, 213, 215, 296, 296, 300, 300, 349, 410, 716, 716, 722, 722, 867, 867, 1096, 1098, 1406, 1406, 1430, 1430]}}, "density_of_states": {"bin_width_cm-1": 100, "percent_of_modes": [5, 23, 17, 15, 0, 0, 0, 13, 7, 0, 7, 0, 0, 0, 11, 3]}, "mean_frequency_cm-1": 550, "mean_frequency_by_element_cm-1": {"Ca": 211, "Zn": 165, "C": 1013, "O": 517}, "debye_temperature_of_the_mean_frequency_K": 1056, "widest_gap_cm-1": 306, "branch_groups": [{"branches": 18, "range_cm-1": [0, 410], "kinetic_energy_percent": {"O": 60, "Ca": 17, "Zn": 17}}, {"branches": 4, "range_cm-1": [704, 724], "kinetic_energy_percent": {"O": 93}}, {"branches": 2, "range_cm-1": [854, 872], "kinetic_energy_percent": {"C": 77, "O": 23}}, {"branches": 2, "range_cm-1": [1093, 1098], "kinetic_energy_percent": {"O": 100}}, {"branches": 4, "range_cm-1": [1404, 1568], "kinetic_energy_percent": {"C": 73, "O": 27}}], "zero_point_energy_meV_per_atom": 102.3, "vibrational_free_energy_meV_per_atom": {"50 K": 102, "100 K": 101, "200 K": 93, "298 K": 78, "600 K": 3, "1000 K": -145}, "vibrational_entropy_J_per_K_mol_atoms": {"50 K": 1.0, "100 K": 4.3, "200 K": 11.4, "298 K": 17.1, "600 K": 29.9, "1000 K": 41.1}, "isochoric_heat_capacity_J_per_K_mol_atoms": {"50 K": 2.6, "100 K": 7.5, "200 K": 12.8, "298 K": 15.7, "600 K": 20.7, "1000 K": 23.0}, "isochoric_specific_heat_at_298_K_J_per_g_K": 0.697, "mean_on_site_force_constant_N_per_m": {"Ca": 126, "Zn": 130, "C": 896, "O": 396}, "rms_displacement_along_one_axis_at_298_K_Å": {"Ca": 0.09, "Zn": 0.087, "C": 0.082, "O": 0.101}, "rms_displacement_along_one_axis_at_0_K_Å": {"Ca": 0.049, "Zn": 0.043, "C": 0.051, "O": 0.061}, "rms_displacement_by_axis_at_298_K_Å": {"Ca": {"c": 0.086, "perpendicular to c": 0.093}, "Zn": {"c": 0.091, "perpendicular to c": 0.084}, "C": {"c": 0.088, "perpendicular to c": 0.079}, "O": {"c": 0.116, "perpendicular to c": 0.093}}}, "ground_state": {"method": "r²SCAN", "program": "dft", "energy_above_hull_meV_per_atom": 1, "magnetic_order": "none"}, "notes_on_the_results": {"notes": ["The zone's boundary is listed only where a wave doubles the cell. The softest mode there has 37% of its kinetic energy on Zn, 33% on O and 26% on Ca, and moves the atoms mostly perpendicular to c."]}, "run_times": {"this_property": ["r²SCAN single point, 51 runs: from 9 s (10 atoms, 128 k-points) to 28 s (20 atoms, 64 k-points) on 4 vCPUs (AMD EPYC), summing to 17 min.", "r²SCAN single point, 60 runs (40 atoms, 32 k-points): 12 to 22 s each on 16 vCPUs, summing to 16 min.", "r²SCAN DFPT permittivity and Born charges with their ground state (10 atoms, 98 k-points, further k-points of its own for the field's response): 5 s on 16 vCPUs (AMD EPYC).", "phonopy, phonon spectrum and thermal properties from given force constants (10 atoms): 6 s on 4 vCPUs (AMD EPYC).", "phonopy, phonon density of states from given force constants (10 atoms): 4 s on 4 vCPUs (AMD EPYC).", "phonopy, phonon dispersion from given force constants (10 atoms): 2 s on 4 vCPUs (AMD EPYC).", "Together these used 5.3 vCPU-hours."]}}